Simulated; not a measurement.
{"formula": "NaMnSn2Cl8", "space_group": "P2/m", "property": "orbital make-up of the electronic states", "method": {"name": "r²SCAN+U+rVV10 (U = 1.7 eV on Mn), with Löwdin's projections of the states", "program": "our DFT code", "known_error": "In our tests on eleven compounds of Cr to Ni, VASP's U, which acts on other orbitals than our DFT code's, gave the d states 1 to 9 points more of the valence edge, in one made the lowest empty state another band's, and moved the d states' centre up by up to 0.4 eV and the anion's p down by up to 0.6 in the five where those were compared, while another choice of orbitals often changes a share by 10 to 60% of itself."}, "notes": ["Our DFT code projects the states on free atoms' orbitals, made orthogonal by Löwdin's method, and our own script averages over energy, so counts and shares are approximate.", "A shell's centre is the mean energy of the middle 80% of its filled states, over all its element's atoms, and its marks are the means around their 10% and 90% points. Its count includes its share of the bonds, so a formally empty shell has one too.", "Energies are from the Fermi level, and states are counted down to −12 eV, or −17 for Sn 5s, Sn 5p and Cl 3p. A shell may have gaps between its marks, so its centre is a mean and needn't be a level. Weight in a distant band can pull a mark far out, and the centre too.", "The U lowers the filled states of the shell that it acts on and raises the empty ones, so these figures depend on its size.", "Densities of states are of both spins, and are converged to about 5%, except beside narrow peaks and in dips. Those at the Fermi level are averaged over about 0.1 eV, so beside a steep edge they take in its tail.", "The rest of the states lies in shells that aren't named, such as most elements' outer s, or in no orbital, as between the atoms. Most metals' empty p shells aren't projected on, so their neighbours' counts and shares take in part of that weight.", "These states are calculated without spin–orbit coupling, which would split Sn 5p.", "The remaining notes are on the crystal's structure and ground state.", "r²SCAN+U+rVV10 can choose the wrong magnetic order, or give one to a crystal that really has none."], "caution": "The crystal's structure or ground state is in some doubt; see the notes after the results.", "structure": {"cell": {"a": 6.081, "b": 8.11, "c": 6.346, "beta": 91.65}, "sites": [["Na", "1a", 0, 0, 0], ["Mn", "1b", 0, 0.5, 0], ["Sn", "2l", 0.5, 0.254, 0.5], ["Cl", "2m", 0.2701, 0, 0.6564], ["Cl", "2n", 0.2409, 0.5, 0.6813], ["Cl", "4o", 0.2285, 0.2709, 0.1572]], "relaxed_in": "r²SCAN+U+rVV10 (U = 1.7 eV on Mn)", "starting_structure": "a calculated one from the Alexandria database"}, "values": {"filled_shells": {"Mn 3d": {"electrons_per_atom": 5.2, "centre_eV": -3.79, "lower_mark_eV": -5.0, "upper_mark_eV": -1.6}, "Sn 5s": {"electrons_per_atom": 1.8, "centre_eV": -5.2, "lower_mark_eV": -9.2, "upper_mark_eV": -0.3}, "Sn 5p": {"electrons_per_atom": 1.4, "centre_eV": null, "lower_mark_eV": null, "upper_mark_eV": -3.2}, "Cl 3p": {"electrons_per_atom": 5.5, "centre_eV": -3.14, "lower_mark_eV": -5.0, "upper_mark_eV": -1.8}}, "states_at_the_fermi_level_per_eV_per_atom": 0.28, "mean_states_per_eV_per_atom_in_ranges_from_the_fermi_level": {"−1.5 to 0 eV": 0.25, "−0.3 to 0 eV": 0.32, "0 to 0.3 eV": 0.26, "0 to 1.5 eV": 0.055}, "shares_at_the_fermi_level_percent": {"Cl 3p": 59, "Sn 5s": 35, "Mn 3d": 3, "Sn 5p": 1, "the rest": 3}, "states_at_the_fermi_level_per_eV_per_atom_of_its_element": {"Mn 3d": 0.094, "Sn 5s": 0.59, "Sn 5p": 0.011, "Cl 3p": 0.25}}, "ground_state": {"method": "r²SCAN+U+rVV10", "program": "our DFT code", "energy_above_hull_meV_per_atom": 104, "magnetic_order": "antiferromagnetic", "kind_of_order_is_decided_in_this_method": false}, "notes_on_the_results": {"notes": ["Part of Sn 5p lies far down, among the s bands, which pull its lower mark down to −15.5 eV, and can pull its centre too, which comes out at −6.34 eV, so neither is given as a value.", "Within 1.5 eV of the Fermi level the density of states, per eV and atom and averaged over about 0.1 eV, is highest (0.49) at −1.35 eV. It stays above half of that from −1.48 to −1.23 eV. Within 1.5 eV of the Fermi level it is lowest (0.000) at the upper end of that range.", "The remaining notes are on the crystal's structure and ground state.", "The crystal's relaxation began in space group P-1 with 12 atoms in the primitive cell, and ended within 0.03 Å of the higher symmetry of space group P2/m.", "The magnetic order is undecided, since the lowest states are too close to rank with confidence.", "The electrons with a U may settle in several states, and this is the lowest that a search found in this cell.", "The ground state's Fermi level lies about 0.4 eV below a gap of about 2.6 eV, with 2 holes between them for every 24 atoms.", "The crystal comes out as a metal with its U, which suits insulators: a U favours moments, and an order of charges or orbitals that would open a gap can be missed."]}, "run_times": {"this_property": ["Our DFT code, r²SCAN+U+rVV10 single point with density of states (24 atoms, 108 k-points, 484-point k-mesh for the density of states, spin-polarised): 6.5 min on 16 vCPUs (Intel Xeon)."]}}